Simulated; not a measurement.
{"formula": "Ba3HfTi2O9", "space_group": "P-3m1", "property": "band gap", "method": {"name": "HSE06, without phonons or spin–orbit coupling, but for the values that name the coupling", "program": "dft", "known_error": "In our tests on 25 oxides of early transition metals to which it gave 2 to 4 eV, HSE06 missed the measured gap, mostly an edge of absorption, by 0.4 eV on average, and was usually too wide."}, "notes": ["The change that spin–orbit coupling makes to the gap is from HSE06 made self-consistent with it."], "structure": {"cell": {"a": 5.73, "c": 7.025}, "sites": [["Ba", "1a", 0, 0, 0], ["Ba", "2d", "1/3", "2/3", 0.3279], ["Hf", "1b", 0, 0, 0.5], ["Ti", "2d", "1/3", "2/3", 0.8366], ["O", "3e", 0.5, 0, 0], ["O", "6i", 0.1712, 0.8288, 0.6729]], "relaxed_in": "r²SCAN", "starting_structure": "a calculated one from the Alexandria database"}, "values": {"band_gap_eV": 3.67, "gap_type": "indirect", "valence_top_at": "A", "conduction_bottom_at": "Γ", "least_direct_gap_eV": 3.8, "least_direct_gap_at": "Γ", "band_gap_with_spin_orbit_eV": 3.65, "least_direct_gap_with_spin_orbit_eV": 3.72}, "ground_state": {"method": "r²SCAN", "program": "dft", "energy_above_hull_meV_per_atom": 8, "band_gap_eV": 2.59, "band_gap_with_spin_orbit_eV": 2.57, "magnetic_order": "none"}, "run_times": {"this_property": ["HSE06 single point with band energies (15 atoms, 4×4×4 k-mesh, bands at 1 k-point): 28 s on 16 vCPUs (AMD EPYC).", "HSE06 single point (15 atoms, 18 k-points): 9 s on 16 vCPUs (AMD EPYC).", "HSE06+SOC single point (15 atoms, 18 k-points): 45 s on 16 vCPUs (AMD EPYC).", "Together these used 22 vCPU-minutes."]}}